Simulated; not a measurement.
{"title": "Selective deposition: the packing of a layer of butanal on bare W(110)", "series": [{"series": "Selective deposition: a layer of butanal on each surface", "what_changes": "the surface"}, {"series": "Selective deposition: a layer of each inhibitor on bare W(110)", "what_changes": "the inhibitor"}], "layer": "a layer of C₄H₇O from butanal, held by O–W and C–W bonds", "equation": "butanal → C₄H₇O* + ½ H₂", "notation": "A star marks what is bound to the surface.", "method": {"slab": "The slab was cut from the bulk crystal, with 4 atomic layers. The lowest 2 are held at the bulk's places. Its pattern was then repeated in a wider cell. For this record DFT relaxed all but the 42 held atoms of the slab's 84 (W₈₄), in a periodic cell of 12.94 by 12.94 Å at 118° (1.48 nm²) that is 25 Å high.", "dft": "Plane-wave PAW DFT, with a cutoff of 540 eV (around which the plane waves fade out), a 2×2 mesh of k-points shifted from Γ by 0.5 and 0.5 of a step, Gaussian smearing of 0.2 eV and a dipole correction. Each gas is one molecule in a box, at the same cutoff. Structures were converged on r²SCAN+rVV10's own forces, nearly always to 0.04 eV/Å, and to 0.1 unless a doubt says otherwise, by our optimiser, in which a learned potential only chooses the next point. Each energy is then a single point with a search for lower electronic states, magnetic ones included. The values in optB88-vdW, rev-vdW-DF2 and RPBE are such single points on r²SCAN+rVV10's structures, and not those methods' own minima or saddles. RPBE has no dispersion term, so can put a state that dispersion binds, as it does a large adsorbed molecule, far too high.", "form": "Its form is the product of a first reaction on the clean face: scission of one of its C–H bonds. Our rule on r²SCAN+rVV10's rates picked it as the likeliest to last, of the forms that were calculated. The hydrogen that it leaves on the face is taken to go as H₂, with no barrier calculated. The fragment may well go on to lose more, which this layer leaves out.", "search": "Molecules were added one at a time, from 693 starts in all, which the potential PET-MAD (PET-MAD-S 1.6, learned from r²SCAN without spin), with D3(BJ) added, relaxed and ranked. The molecules could change their sites, and evenly spaced starts were tried too. The best were also annealed from 450 K with a second learned potential. At each listed coverage DFT took a few steps from the best few of each search, and relaxed the lowest. A lower packing may exist."}, "known_errors": ["This method's transition states missed our check against measurements: r²SCAN+rVV10 put 18 of 19, mostly of small molecules on silicon and metals, lower against the gas than experiments do, and was off by 0.38 eV on average (76% of their mean size, or 3.7 decades in a rate at 250 °C), and rev-vdW-DF2 by 0.30 eV (59%). A second check judged r²SCAN+rVV10's mean errors by pass marks that we fixed beforehand. Its measurements are mostly of small molecules, and its desorptions mostly of weakly bound ones, near 200 K. The 55 free-energy barriers to desorption from metals were 22% off, mostly too high, which passes, but is no better than guessing one value for all (rev-vdW-DF2 was 30% off, mostly too low, and misses). Without Au and Ag r²SCAN+rVV10's error is 32%, which would miss. The 31 on bare oxides and graphite were 18% off, which passes (rev-vdW-DF2 was 29% off, and misses). The 20 prefactors of desorption were 1.5 decades off, mostly too high, which only just passes, but is no better than guessing one value for all. The 16 free-energy barriers to a first reaction on metals were 26% off, mostly too low, which misses (rev-vdW-DF2 was 26% off, mostly too low, and misses). The 14 free-energy barriers to a layer's decomposition on metals were 51% off, mostly too high, which misses, and is no better than guessing one value for all (rev-vdW-DF2 was 50% off, and misses). The worst was four times too high, in a perfect layer that left its fragments no free site, and 3 more layers gave no value. The 10 chances that a precursor reacts at a collision were 4.2 decades off, too high in 8, which misses, and is no better than guessing one value for all (rev-vdW-DF2 was 4.0 decades off, too high in 8, and misses). About half of those references are our estimates from the dose that saturates a face, whereas the calculation is for its best site. The 12 chances that H₂ or CH₄ reacts at a collision with a metal were 1.6 decades off, too high in 12, which passes (rev-vdW-DF2 was 1.0 decades off, too high in 10, and passes). The 43 full layers' densities were 27% off, which misses. On metals the outcome was right for 42 of 43 molecules that react on heating, and 18 of 27 that leave whole, which misses. Another 5 of its slowest cases hadn't ended. No rate was checked for a precursor of Mo, Ru or Hf, on a native oxide, or for any precursor on a layer.", "Of 30 random early layers that were searched again, twice as hard and from another seed, 28 (nine on conductors) were compared in r²SCAN+rVV10, as the other two had since been given another form. The full layer's count changed in 10 (36%), by one molecule in seven and by two in three, so its density is rough. At the same coverage the mean energy of adding moved by 0.05 eV on average (4% of its mean size), either way. The first molecule's moved by over 0.1 eV in five, and by 0.69 eV (32%) at most.", "Every molecule takes one form, that of the first on the clean face, and counts only if it lies about as close to the face as that. Later reactions, such as further bonds to the face or cross-links, are left out, as are the barriers to adding each molecule. The cell holds a whole number of molecules, so the density comes in steps of 0.67 per nm². A real layer has disorder and gaps that so small a cell can't show.", "Energies are electronic ones, extrapolated to no smearing, with no zero-point, thermal or entropy terms and no spin–orbit coupling. They hold for this slab and coverage, and the slab's size wasn't varied for this case.", "These are calculated steps on ideal slabs, and no forecast of whether or where a film grows, even where the methods agree. A rule that we built on such steps called 22 of 50 published cases of selective deposition rightly (44%), where always saying “no selectivity” gets 25."], "coverages": {"about": "An energy of adding is the equation's, for each molecule that was added since the row before, and is negative where that is favourable. Heights are those of each molecule's top atom above the clean face's four highest heavy atoms. The hidden share and the widest opening (a circle's diameter) are of the molecules' van der Waals spheres, seen from straight above. The spacing is the mean distance to the nearest molecule's foot. Charges are Bader's, for each molecule's largest fragment. All but the energies are r²SCAN+rVV10's.", "in_order": [{"molecules": 0, "per_nm2": 0.0, "dipole_e_Å": 0.07, "work_function_eV": 4.96}, {"molecules": 1, "per_nm2": 0.7, "energy_of_adding_eV": {"r²SCAN+rVV10": -2.31, "rev-vdW-DF2": -2.05, "optB88-vdW": -1.99, "RPBE": -0.71}, "bonds_to_the_face": {"C–W": {"for_each_molecule": 3.0, "mean_Å": 2.33}, "O–W": {"for_each_molecule": 2.0, "mean_Å": 2.15}}, "heights_Å": [4.8], "spacing_Å": 12.9, "hidden_share": 0.19, "widest_opening_Å": 9.1, "charge_e": -1.14, "dipole_e_Å": 0.5, "work_function_eV": 4.43}, {"molecules": 2, "per_nm2": 1.3, "bonds_to_the_face": {"C–W": {"for_each_molecule": 4.0, "mean_Å": 2.4}, "O–W": {"for_each_molecule": 2.0, "mean_Å": 2.15}}, "heights_Å": [5.0, 5.0], "spacing_Å": 5.4, "hidden_share": 0.36, "widest_opening_Å": 8.2, "charge_e": -1.18, "dipole_e_Å": 0.8, "work_function_eV": 4.06}, {"molecules": 3, "per_nm2": 2.0, "bonds_to_the_face": {"C–W": {"for_each_molecule": 3.7, "mean_Å": 2.38}, "O–W": {"for_each_molecule": 2.0, "mean_Å": 2.15}}, "heights_Å": [4.9, 5.0, 5.1], "spacing_Å": 5.4, "hidden_share": 0.54, "widest_opening_Å": 4.0, "charge_e": -1.19, "dipole_e_Å": 1.06, "work_function_eV": 3.75}, {"molecules": 4, "per_nm2": 2.7, "bonds_to_the_face": {"C–W": {"for_each_molecule": 4.0, "mean_Å": 2.39}, "O–W": {"for_each_molecule": 2.0, "mean_Å": 2.15}}, "heights_Å": [4.2, 5.0, 5.0, 5.2], "spacing_Å": 5.2, "hidden_share": 0.72, "widest_opening_Å": 3.7, "charge_e": -1.23, "dipole_e_Å": 1.28, "work_function_eV": 3.48}, {"molecules": 5, "per_nm2": 3.4, "bonds_to_the_face": {"C–W": {"for_each_molecule": 3.6, "mean_Å": 2.4}, "O–W": {"for_each_molecule": 2.0, "mean_Å": 2.15}}, "heights_Å": [4.6, 5.1, 5.2, 5.2, 5.2], "spacing_Å": 4.5, "hidden_share": 0.85, "widest_opening_Å": 1.8, "charge_e": -1.21, "dipole_e_Å": 1.23, "work_function_eV": 3.54}, {"molecules": 6, "per_nm2": 4.0, "is": "the full layer", "bonds_to_the_face": {"C–W": {"for_each_molecule": 4.0, "mean_Å": 2.38}, "O–W": {"for_each_molecule": 1.5, "mean_Å": 2.09}}, "heights_Å": [5.1, 5.1, 5.1, 5.4, 5.4, 5.4], "spacing_Å": 4.5, "hidden_share": 0.92, "widest_opening_Å": 1.2, "charge_e": -1.17, "dipole_e_Å": 0.98, "work_function_eV": 3.83}, {"molecules": 7, "per_nm2": 4.7, "is": "one more than the full layer", "bonds_to_the_face": {"C–W": {"for_each_molecule": 3.3, "mean_Å": 2.4}, "O–W": {"for_each_molecule": 2.0, "mean_Å": 2.16}}, "heights_Å": [5.1, 5.1, 5.4, 5.4, 5.4, 5.5, 6.4], "spacing_Å": 3.9, "hidden_share": 0.94, "widest_opening_Å": 1.5, "charge_e": -1.11, "dipole_e_Å": 1.28, "work_function_eV": 3.47}]}, "full_layer": {"criterion": "By our own criterion the layer is full once further molecules would each gain over 2.0 eV less than the first, on average. That is, roughly and within bounds of our own, how much more weakly a molecule could bind and still be taken up and stay at 200 °C.", "molecules": 6, "per_nm2": 4.0, "count_by_each_method_among_the_listed_coverages": {"r²SCAN+rVV10": 6, "rev-vdW-DF2": 6, "optB88-vdW": 7, "RPBE": 6}}, "values": [{"quantity": "the energy of adding the first molecule", "eV": {"r²SCAN+rVV10": -2.31, "rev-vdW-DF2": -2.05, "optB88-vdW": -1.99, "RPBE": -0.71}, "agreement": "The slab's 3 methods with dispersion agree on the sign, and span 0.32 eV, or 14% of r²SCAN+rVV10's value. RPBE, without dispersion, has the same sign as r²SCAN+rVV10."}, {"quantity": "the mean energy of adding a molecule, up to the full layer", "eV": {"r²SCAN+rVV10": -2.11, "rev-vdW-DF2": -1.88, "optB88-vdW": -1.86, "RPBE": -0.39}, "agreement": "The slab's 3 methods with dispersion agree on the sign, and span 0.25 eV, or 12% of r²SCAN+rVV10's value. RPBE, without dispersion, has the same sign as r²SCAN+rVV10."}], "notes": ["On a 3×3 mesh of k-points, r²SCAN+rVV10 moves the first molecule's energy by -0.06 eV (3%).", "On a 3×3 mesh of k-points, r²SCAN+rVV10 moves the full layer's mean energy by +0.01 eV (0%)."], "structure": {"about": "The full layer as r²SCAN+rVV10 relaxed it, in Å, without the hydrogens on carbon. The vacuum lies along +z.", "cell_in_the_plane": [[12.94, 0.0], [-5.99, 11.47]], "molecules": ["C 4.37 1.14 17.07; C 4.85 1.01 15.62; C 4.04 1.86 14.65; C 4.46 3.26 14.63; O 3.50 4.24 14.39", "C 2.47 7.64 17.28; C 2.99 7.15 15.94; C 1.87 6.90 14.94; C 1.14 8.08 14.44; O -0.22 8.23 14.70", "C 10.77 -0.01 17.29; C 11.29 -0.50 15.94; C 10.17 -0.75 14.94; C 9.44 0.43 14.44; O 8.09 0.58 14.70", "C 6.69 4.97 17.07; C 7.16 4.83 15.62; C 6.35 5.69 14.65; C 6.78 7.09 14.63; O 5.82 8.06 14.39", "C 2.05 -2.68 17.07; C 2.53 -2.82 15.62; C 1.72 -1.96 14.65; C 2.14 -0.56 14.63; O 1.18 0.42 14.39", "C 13.09 3.82 17.29; C 13.61 3.32 15.94; C 12.49 3.08 14.94; C 11.76 4.26 14.44; O 10.40 4.40 14.70"], "atoms_of_the_face_that_they_are_bonded_to": "W 2.27 3.82 12.65; W 2.11 6.59 12.76; W -0.61 8.19 12.76; W 5.00 2.15 12.64; W 4.81 4.89 12.83; W 4.59 7.64 12.65; W 1.93 9.28 12.55; W 7.70 0.54 12.76; W 7.31 5.97 12.64; W 4.43 10.41 12.76; W 10.23 1.64 12.55; W 10.02 4.36 12.76; W 7.13 8.72 12.83; W -0.04 0.00 12.65; W -0.20 2.77 12.76; W -0.39 5.46 12.55; W -3.31 9.80 12.64; W 2.50 1.07 12.83"}, "run_times": ["search for a layer's packing with the learned potential PET-MAD and D3(BJ), 12 runs (96 to 228 atoms): 222 to 1,131 s each on 32 vCPUs (AMD EPYC, Intel Xeon).", "r²SCAN+rVV10 relaxation, with the learned potential PET-MAD choosing the steps, 3 runs (84 to 144 atoms): 116 to 551 s each on 16 vCPUs (AMD EPYC).", "r²SCAN+rVV10 single point, with a search for lower electronic states, 17 runs (84 to 228 atoms): 897 to 1,636 s each on 16 vCPUs (AMD EPYC).", "anneals by molecular dynamics, and relaxations with a learned potential, and not DFT, 12 runs (96 to 228 atoms): 91 to 191 s each on one shared H100.", "r²SCAN+rVV10 start of a relaxation, with the learned potential PET-MAD choosing the steps, 60 runs (96 to 228 atoms): 147 to 617 s each on 16 vCPUs (AMD EPYC, Intel Xeon).", "r²SCAN+rVV10 relaxation of a molecule in the DFT code, with the learned potential PET-MAD choosing the steps, 2 runs (2 to 13 atoms): 11 to 26 s each on 8 vCPUs (AMD EPYC).", "r²SCAN+rVV10 single point of a molecule in the DFT code, with a search for lower electronic states, 2 runs (2 to 13 atoms): 20 to 25 s each on 8 vCPUs (AMD EPYC).", "search for a layer's weakest molecule with the learned potential PET-MAD and D3(BJ) (156 atoms): 47 s on 16 vCPUs (AMD EPYC).", "rev-vdW-DF2 single point, with a search for lower electronic states, 9 runs (84 to 168 atoms): 467 to 607 s each on 16 vCPUs (AMD EPYC, Intel Xeon).", "optB88-vdW single point, with a search for lower electronic states, 9 runs (84 to 168 atoms): 382 to 602 s each on 16 vCPUs (AMD EPYC, Intel Xeon).", "RPBE single point, with a search for lower electronic states, 9 runs (84 to 168 atoms): 356 to 617 s each on 16 vCPUs (AMD EPYC).", "rev-vdW-DF2 single point of a molecule in the DFT code, with a search for lower electronic states, 2 runs (2 to 13 atoms): 18 to 36 s each on 8 vCPUs (AMD EPYC).", "optB88-vdW single point of a molecule in the DFT code, with a search for lower electronic states, 2 runs (2 to 13 atoms): 16 to 39 s each on 8 vCPUs (AMD EPYC).", "RPBE single point of a molecule in the DFT code, with a search for lower electronic states, 2 runs (2 to 13 atoms): 9 to 20 s each on 8 vCPUs (AMD EPYC).", "r²SCAN+rVV10 single point, with a search for lower electronic states (156 atoms): 2,266 s on 32 vCPUs (Intel Xeon)."]}